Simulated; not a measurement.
{"formula": "Sr3Al3Si2", "space_group": "Cmcm", "property": "electric field gradients and quadrupole couplings", "method": {"name": "r²SCAN", "program": "dft", "known_error": "In our tests on 74 crystals, 83 quadrupole couplings of various elements lay typically 10% from the measured ones, and within 25% four times in five, though small ones can be far off."}, "notes": ["The gradients are for atoms at rest. Vzz is the tensor's principal value of largest size. A coupling is the size of eQVzz/h, for the isotope's tabulated quadrupole moment Q (Stone, IAEA, INDC(NDS)-0833, 2021). A site's number counts its element's sites in the structure's order."], "caution": "Some of these results are doubtful; see the notes after them.", "values": {"sites": {"Sr1": {"Vzz_1e21_V_per_m2": 1.7, "asymmetry": 0.88, "isotope": "87Sr", "quadrupole_coupling_size_MHz": 12.6, "highest_NQR_line_MHz": 1.95}, "Sr2": {"Vzz_1e21_V_per_m2": 2.93, "asymmetry": 0.48, "isotope": "87Sr", "quadrupole_coupling_size_MHz": 21.6, "highest_NQR_line_MHz": 3.53}, "Al1": {"Vzz_1e21_V_per_m2": -1.56, "asymmetry": 0.86, "Vzz_axis": "along b", "isotope": "27Al", "quadrupole_coupling_size_MHz": 5.54, "highest_NQR_line_MHz": 1.5}, "Al2": {"Vzz_1e21_V_per_m2": -1.42, "asymmetry": 0.55, "Vzz_axis": "towards a neighbouring Al", "isotope": "27Al", "quadrupole_coupling_size_MHz": 5.03, "highest_NQR_line_MHz": 1.43}, "Si": {"Vzz_1e21_V_per_m2": 1.18, "asymmetry": 0.67}}}, "structure": {"cell": {"a": 4.216, "b": 12.285, "c": 16.567}, "sites": [["Sr", "4c", 0, 0.0357, 0.25], ["Sr", "8f", 0, 0.3402, 0.0936], ["Al", "4c", 0, 0.7545, 0.25], ["Al", "8f", 0, 0.0677, 0.0567], ["Si", "8f", 0, 0.3638, 0.6196]], "relaxed_in": "r²SCAN", "starting_structure": "a calculated one from the Alexandria database"}, "ground_state": {"method": "r²SCAN", "program": "dft", "energy_above_hull_meV_per_atom": 45, "magnetic_order": "none"}, "notes_on_the_results": {"notes": ["By Löwdin's projections, Al1's p orbital along the axis of Vzz holds 0.83 electrons, and the two across it 0.69 each on average; Al2's p orbital along the axis of Vzz holds 0.77 electrons, and the two across it 0.75 each on average. These counts move charge from anions to cations, so they compare only between sites with like neighbours, and to about 0.03 electron. In our tests an imbalance of under 0.2 electron followed the gradient poorly.", "At Sr1, Sr2 and Si, a coarser mesh of k-points may change the gradient by up to a quarter, or by 0.04 × 10²¹ V/m² where it is small.", "Where the asymmetry is near 1, Vzz's sign and axis say little."]}, "run_times": {"this_property": ["r²SCAN single point with electric field gradients, 2 runs (16 atoms): 9 s (192 k-points) and 15 s (480 k-points) on 16 vCPUs (AMD EPYC).", "r²SCAN single point (16 atoms, 192 k-points): 12 s on 16 vCPUs (AMD EPYC).", "Together these used 9.6 vCPU-minutes."]}}